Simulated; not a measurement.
{"formula": "Au", "space_group": "Fm-3m", "property": "the elastic constants, and the bulk, shear and Young's moduli", "method": {"name": "small strains, starting from the crystal as relaxed in PBEsol", "program": "our DFT code", "run_in": "PBEsol", "as_run": ["Our DFT code strained the relaxed crystal, in PBEsol."], "in_general": "The cell is strained slightly along each independent direction, its atoms are relaxed, and the elastic constants are read from the stresses, in the ground state's own method and magnetic order. The moduli are Hill's means for a dense polycrystal at 0 K. They say how a perfect crystal gives at first, and nothing of when it yields or breaks. Our DFT code, VASP or ABINIT gives the forces and stresses, and our own scripts fit the constants to them. Outside our DFT code they also relax the atoms, and they correct VASP's stress for its cutoff."}, "notes": ["Our DFT code strained the relaxed crystal, in PBEsol."], "values": {"bulk_modulus_in_GPa": 176, "shear_modulus_in_GPa": 24, "Young's_modulus_in_GPa": 69}, "structure": {"cell": {"a": 4.082}, "sites": [["Au", "4a", 0, 0, 0]], "relaxed_in": "PBEsol", "starting_structure": "a measured one from the Crystallography Open Database"}, "notes_on_the_results": {"notes": ["Elastic constants in GPa (atoms relaxed under strains of about 2%): C₁₁ = 194, C₁₂ = 167, C₄₄ = 35.4.", "A polycrystal, by Hill's mean: bulk modulus 176 GPa, shear modulus 24.1 GPa, Young's modulus 69.0 GPa, Poisson's ratio 0.43."]}, "run_times": {"this_calculation": ["Our DFT code, PBEsol relaxation in a fixed cell for the elastic constants, 2 runs (1 atom, 28×28×28 k-mesh, 1 step): 10 s each on 4 vCPUs (Intel Xeon)."]}}